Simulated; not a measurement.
{"material": "Zr(0001) on CaF₂(111) (fluorite structure)", "family": "metal films on oxides and halides", "design": {"metal": "Zr(0001)", "substrate": "CaF2(111)"}, "interface": "Zr(0001) on CaF₂(111) (fluorite structure)", "metal_structure": "hcp", "model": "A clean film on a clean face, at 0 K. It is strained to a common cell with at least six of its atoms to a layer, and never to a smaller one or a multiple of that, even where the two lattices match, so it usually meets the face at many different sites. The work of adhesion is the work to part them, or twice the metal's surface energy if that is less. The contact angle follows from it by the Young–Dupré equation.", "method": "r²SCAN+rVV10 with PAW at 450 eV, in the DFT code. The learned potential PET-MAD searched for the face's reconstruction and the film's placing, and DFT relaxed the lowest that it found, with the ceramic's lower half held and the film's outer layers rigid. There is no dipole correction. Each material's crystal and surface energy, and an insulator's band edges, were calculated once beforehand, and aren't among this design's timed runs.", "check_against_measurements": {"summary": "The work of adhesion was compared with published wetting, mostly read at second hand (Harding 1970, Ogino 1973, Li 1992, Gladkikh 2015, and others). Nearly all is of liquid drops, whose works were divided by 0.78, the median ratio of the liquids' measured tensions to the calculated surface energies. On 46 pairs, changes were 0.73 J/m² off, against 0.84 for predicting none, but changes of substrate alone were no better than predicting none, and Fe, Co and Ni on silica came out about 1 J/m² too low. So the least change is supported only for a change of metal. A single contact angle, fitted to all pairs, does better, at 0.60. Pairs that reacted in the laboratory were left out, though some are allowed here, such as Ti on MgO. The angle was not scored, and the height and the barrier are unchecked. Three pairs that were found later, on Y₂O₃ and BaTiO₃, were missed by 0.4 to 0.6 J/m², and leave those figures nearly as they are. Only 16 of the listed crystals were compared, so the rest are unchecked, as are films of Sb, Bi and compounds.", "properties": {"work of adhesion": {"bar": "missed, with an error in a change of 0.73 J/m² where at most 0.45 was allowed, and 73% of signs right where 80% were needed", "least_change_taken_as_resolved": "0.8 J/m²"}}, "failed": {"a work of adhesion's change between two substrates": "an error in a change of 0.68 J/m², against a bar of 0.45 and 0.60 for predicting no change"}}, "work_of_adhesion_J_per_m2": 0.79, "work_to_part_J_per_m2": 0.79, "work_to_part_before_sides_relax_J_per_m2": 1.24, "work_to_part_by_PET_MAD_J_per_m2": 0.76, "given_back_as_sides_relax_J_per_m2": {"film": 0.27, "ceramic": 0.19}, "contact_angle_degrees": 127, "metal_surface_energy_J_per_m2": 1.95, "ceramic_surface_energy_mean_of_both_faces_J_per_m2": 0.6, "first_layer_above_highest_ceramic_atom_angstrom": 2.45, "first_layer_to_nearest_ceramic_atom": {"Zr–F": {"least_angstrom": 2.21, "mean_angstrom": 2.9, "film_atoms": 13, "film_atoms_near_the_least": 7, "near_means_within_angstrom": 0.35}, "Zr–Ca": {"least_angstrom": 3.52, "mean_angstrom": 3.75, "film_atoms": 13, "film_atoms_near_the_least": 10, "near_means_within_angstrom": 0.35}}, "in_the_top_angstrom_of_a_cell_of_the_bare_face": "1 F and 1 Ca", "area_angstrom2": 114.3, "film_principal_strains": [-0.0145, -0.0145], "angle_as_laid_between_film_shortest_in_plane_bond_and_face_shortest_repeat_degrees": 13.9, "k_mesh": [3, 3, 1], "electron_barrier_with_HSE06_edges_eV": 2.63, "ceramic_HSE06_gap_on_its_mesh_eV": 9.53, "barrier_range_over_the_middle_atoms_eV": 0.32, "barrier_definition": "The bulk's HSE06 conduction edge, lined up on the electrostatic potential at the slab's middle atoms, less the slab's r²SCAN+rVV10 Fermi level. The range is the span of those atoms' line-ups. That span is between single sites of a thin, relaxed slab, and isn't the mean's error. In 173 test designs the innermost atoms alone moved the mean by at most about 0.25 eV.", "bulk_HSE06_and_r2SCAN_edges_seconds_on_16_CPUs": 4, "structure_relaxed_by_PET_MAD": {"cell_angstrom": [[11.489, 0.0, 0.0], [5.745, 9.95, 0.0], [0.0, 0.0, 29.432]], "elements": ["F", "F", "F", "F", "F", "F", "F", "F", "F", "Ca", "Ca", "Ca", "Ca", "Ca", "Ca", "Ca", "Ca", "Ca", "F", "F", "F", "F", "F", "F", "F", "F", "F", "F", "F", "F", "F", "F", "F", "F", "F", "F", "Ca", "Ca", "Ca", "Ca", "Ca", "Ca", "Ca", "Ca", "Ca", "F", "F", "F", "F", "F", "F", "F", "F", "F", "F", "F", "F", "F", "F", "F", "F", "F", "F", "Ca", "Ca", "Ca", "Ca", "Ca", "Ca", "Ca", "Ca", "Ca", "F", "F", "F", "F", "F", "F", "F", "F", "F", "Zr", "Zr", "Zr", "Zr", "Zr", "Zr", "Zr", "Zr", "Zr", "Zr", "Zr", "Zr", "Zr", "Zr", "Zr", "Zr", "Zr", "Zr", "Zr", "Zr", "Zr", "Zr", "Zr", "Zr", "Zr", "Zr", "Zr", "Zr", "Zr", "Zr", "Zr", "Zr", "Zr", "Zr", "Zr", "Zr", "Zr", "Zr", "Zr", "Zr", "Zr", "Zr", "Zr", "Zr", "Zr", "Zr", "Zr", "Zr", "Zr", "Zr", "Zr", "Zr"], "positions_angstrom": [[3.834, 2.212, 5.5], [5.749, 5.528, 5.5], [7.664, 8.845, 5.5], [7.664, 2.212, 5.5], [9.579, 5.528, 5.5], [11.494, 8.845, 5.5], [11.494, 2.212, 5.5], [13.409, 5.528, 5.5], [15.324, 8.845, 5.5], [1.916, 1.104, 6.313], [3.831, 4.42, 6.313], [5.746, 7.737, 6.313], [5.746, 1.104, 6.313], [7.661, 4.42, 6.313], [9.576, 7.737, 6.313], [9.576, 1.104, 6.313], [11.491, 4.42, 6.313], [13.406, 7.737, 6.313], [5.747, 9.95, 7.116], [1.917, 3.316, 7.116], [3.832, 6.633, 7.116], [9.577, 9.95, 7.116], [5.747, 3.316, 7.116], [7.662, 6.633, 7.116], [13.407, 9.95, 7.116], [9.577, 3.316, 7.116], [11.492, 6.633, 7.116], [1.916, 1.105, 8.659], [3.83, 4.422, 8.659], [5.745, 7.739, 8.659], [5.745, 1.105, 8.659], [7.66, 4.422, 8.659], [9.575, 7.739, 8.659], [9.575, 1.105, 8.659], [11.49, 4.422, 8.659], [13.405, 7.739, 8.659], [0.0, 0.0, 9.454], [1.915, 3.317, 9.454], [3.83, 6.633, 9.454], [3.83, 0.0, 9.454], [5.745, 3.317, 9.454], [7.66, 6.633, 9.454], [7.66, 0.0, 9.454], [9.574, 3.317, 9.454], [11.489, 6.633, 9.454], [3.793, 2.176, 10.361], [5.734, 5.503, 10.278], [7.65, 8.897, 10.36], [7.686, 2.214, 10.281], [9.558, 5.55, 10.278], [11.527, 8.879, 10.359], [11.534, 2.195, 10.358], [13.357, 5.541, 10.355], [15.331, 8.798, 10.359], [17.126, 9.93, 12.016], [13.431, 3.411, 12.002], [15.308, 6.514, 11.939], [9.647, 9.867, 12.018], [5.766, 3.248, 11.838], [7.578, 6.654, 11.834], [13.517, 10.001, 11.95], [9.627, 3.378, 11.835], [11.386, 6.708, 11.947], [3.834, 2.129, 12.674], [5.744, 5.426, 12.554], [7.584, 8.882, 12.671], [7.744, 2.272, 12.552], [9.479, 5.58, 12.551], [11.582, 8.891, 12.721], [11.552, 2.256, 12.672], [13.327, 5.571, 12.703], [15.312, 8.746, 12.722], [1.915, 1.106, 13.35], [4.079, 4.208, 13.651], [5.665, 7.475, 13.598], [6.009, 1.178, 13.591], [7.657, 4.427, 13.46], [9.226, 7.61, 13.668], [9.627, 1.462, 13.663], [11.293, 4.626, 13.598], [13.406, 7.728, 13.404], [14.662, 9.029, 16.439], [17.802, 9.754, 16.337], [18.664, 12.88, 16.34], [19.599, 15.978, 16.43], [20.934, 10.578, 16.339], [21.728, 13.904, 15.815], [17.116, 7.0, 15.807], [23.659, 11.349, 15.8], [24.889, 14.377, 15.786], [20.293, 7.386, 15.824], [15.393, 11.897, 15.822], [28.115, 14.836, 15.804], [23.125, 8.241, 16.457], [13.393, 7.761, 18.88], [16.484, 8.483, 18.779], [17.308, 11.582, 18.706], [18.215, 14.677, 18.777], [19.613, 9.245, 18.706], [20.484, 12.408, 18.71], [21.428, 15.419, 18.696], [22.707, 10.088, 18.786], [23.548, 13.128, 18.585], [24.45, 16.179, 18.591], [25.715, 10.892, 18.701], [26.643, 13.875, 18.59], [21.747, 6.925, 18.71], [14.715, 9.043, 21.363], [17.808, 9.809, 21.363], [18.692, 12.87, 21.363], [19.576, 15.932, 21.363], [20.902, 10.574, 21.363], [21.785, 13.636, 21.363], [16.924, 6.747, 21.363], [23.995, 11.34, 21.363], [24.879, 14.401, 21.363], [20.018, 7.512, 21.363], [15.599, 12.105, 21.363], [27.972, 15.166, 21.363], [23.111, 8.278, 21.363], [13.389, 7.768, 23.932], [16.482, 8.533, 23.932], [17.366, 11.594, 23.932], [18.25, 14.656, 23.932], [19.576, 9.298, 23.932], [20.46, 12.36, 23.932], [21.343, 15.422, 23.932], [22.669, 10.064, 23.932], [23.553, 13.125, 23.932], [24.437, 16.187, 23.932], [25.762, 10.829, 23.932], [26.646, 13.891, 23.932], [21.785, 7.002, 23.932]]}, "structure_relaxed_by_DFT": {"cell_angstrom": [[11.489, 0.0, 0.0], [5.745, 9.95, 0.0], [0.0, 0.0, 29.432]], "elements": ["F", "F", "F", "F", "F", "F", "F", "F", "F", "Ca", "Ca", "Ca", "Ca", "Ca", "Ca", "Ca", "Ca", "Ca", "F", "F", "F", "F", "F", "F", "F", "F", "F", "F", "F", "F", "F", "F", "F", "F", "F", "F", "Ca", "Ca", "Ca", "Ca", "Ca", "Ca", "Ca", "Ca", "Ca", "F", "F", "F", "F", "F", "F", "F", "F", "F", "F", "F", "F", "F", "F", "F", "F", "F", "F", "Ca", "Ca", "Ca", "Ca", "Ca", "Ca", "Ca", "Ca", "Ca", "F", "F", "F", "F", "F", "F", "F", "F", "F", "Zr", "Zr", "Zr", "Zr", "Zr", "Zr", "Zr", "Zr", "Zr", "Zr", "Zr", "Zr", "Zr", "Zr", "Zr", "Zr", "Zr", "Zr", "Zr", "Zr", "Zr", "Zr", "Zr", "Zr", "Zr", "Zr", "Zr", "Zr", "Zr", "Zr", "Zr", "Zr", "Zr", "Zr", "Zr", "Zr", "Zr", "Zr", "Zr", "Zr", "Zr", "Zr", "Zr", "Zr", "Zr", "Zr", "Zr", "Zr", "Zr", "Zr", "Zr", "Zr"], "positions_angstrom": [[3.834, 2.212, 5.5], [5.749, 5.528, 5.5], [7.664, 8.845, 5.5], [7.664, 2.212, 5.5], [9.579, 5.528, 5.5], [11.494, 8.845, 5.5], [11.494, 2.212, 5.5], [13.409, 5.528, 5.5], [15.324, 8.845, 5.5], [1.916, 1.104, 6.313], [3.831, 4.42, 6.313], [5.746, 7.737, 6.313], [5.746, 1.104, 6.313], [7.661, 4.42, 6.313], [9.576, 7.737, 6.313], [9.576, 1.104, 6.313], [11.491, 4.42, 6.313], [13.406, 7.737, 6.313], [5.747, 9.95, 7.116], [1.917, 3.316, 7.116], [3.832, 6.633, 7.116], [9.577, 9.95, 7.116], [5.747, 3.316, 7.116], [7.662, 6.633, 7.116], [13.407, 9.95, 7.116], [9.577, 3.316, 7.116], [11.492, 6.633, 7.116], [1.916, 1.105, 8.659], [3.83, 4.422, 8.659], [5.745, 7.739, 8.659], [5.745, 1.105, 8.659], [7.66, 4.422, 8.659], [9.575, 7.739, 8.659], [9.575, 1.105, 8.659], [11.49, 4.422, 8.659], [13.405, 7.739, 8.659], [0.0, 0.0, 9.454], [1.915, 3.317, 9.454], [3.83, 6.633, 9.454], [3.83, 0.0, 9.454], [5.745, 3.317, 9.454], [7.66, 6.633, 9.454], [7.66, 0.0, 9.454], [9.574, 3.317, 9.454], [11.489, 6.633, 9.454], [3.808, 2.192, 10.273], [5.753, 5.504, 10.208], [7.653, 8.873, 10.272], [7.676, 2.23, 10.208], [9.549, 5.533, 10.208], [11.529, 8.85, 10.269], [11.517, 2.203, 10.273], [13.38, 5.559, 10.268], [15.304, 8.808, 10.268], [17.097, 9.896, 11.857], [13.422, 3.462, 11.859], [15.365, 6.527, 11.824], [9.69, 9.862, 11.859], [5.766, 3.263, 11.761], [7.598, 6.644, 11.761], [13.473, 10.046, 11.827], [9.611, 3.365, 11.762], [11.371, 6.648, 11.825], [3.838, 2.138, 12.6], [5.754, 5.452, 12.506], [7.588, 8.876, 12.597], [7.72, 2.261, 12.506], [9.5, 5.559, 12.506], [11.542, 8.846, 12.666], [11.549, 2.257, 12.6], [13.376, 5.575, 12.663], [15.291, 8.798, 12.664], [1.913, 1.106, 12.878], [4.048, 4.256, 13.52], [5.712, 7.543, 13.5], [5.928, 1.184, 13.499], [7.656, 4.424, 13.352], [9.311, 7.634, 13.52], [9.609, 1.387, 13.523], [11.33, 4.551, 13.5], [13.402, 7.738, 13.058], [14.646, 9.035, 16.386], [17.857, 9.768, 16.277], [18.663, 12.827, 16.277], [19.63, 15.979, 16.384], [20.902, 10.597, 16.276], [21.732, 14.004, 15.677], [17.221, 7.011, 15.674], [23.604, 11.43, 15.673], [24.891, 14.377, 15.64], [20.395, 7.345, 15.674], [15.31, 11.835, 15.677], [28.078, 14.745, 15.672], [23.143, 8.194, 16.391], [13.397, 7.75, 18.801], [16.506, 8.416, 18.648], [17.243, 11.542, 18.573], [18.166, 14.674, 18.649], [19.681, 9.181, 18.573], [20.503, 12.472, 18.574], [21.513, 15.41, 18.565], [22.753, 10.114, 18.65], [23.52, 13.117, 18.49], [24.472, 16.198, 18.488], [25.681, 10.95, 18.565], [26.669, 13.833, 18.49], [21.717, 6.838, 18.567], [14.719, 9.03, 21.26], [17.812, 9.795, 21.26], [18.696, 12.857, 21.26], [19.58, 15.918, 21.26], [20.906, 10.56, 21.26], [21.789, 13.622, 21.26], [16.928, 6.733, 21.26], [23.999, 11.326, 21.26], [24.883, 14.387, 21.26], [20.022, 7.499, 21.26], [15.603, 12.091, 21.26], [27.976, 15.153, 21.26], [23.115, 8.264, 21.26], [13.393, 7.754, 23.83], [16.486, 8.519, 23.83], [17.37, 11.581, 23.83], [18.254, 14.642, 23.83], [19.58, 9.285, 23.83], [20.464, 12.346, 23.83], [21.347, 15.408, 23.83], [22.673, 10.05, 23.83], [23.557, 13.112, 23.83], [24.441, 16.173, 23.83], [25.766, 10.816, 23.83], [26.65, 13.877, 23.83], [21.789, 6.988, 23.83]]}, "run_times": ["search of a film's placings with PET-MAD (133 atoms): 99 s on 16 vCPUs (Intel Xeon).", "r²SCAN+rVV10 relaxation of a slab, 5 runs (52 to 133 atoms): 37 to 842 s each on 16 vCPUs (AMD EPYC, Intel Xeon).", "r²SCAN+rVV10 levels of a slab (133 atoms): 113 s on 16 vCPUs (AMD EPYC)."]}